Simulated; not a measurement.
{"formula": "RbTl3U2Se6", "space_group": "C2/m", "property": "magnetic ground state among collinear orders", "method": {"name": "r²SCAN+rVV10", "program": "dft", "known_error": "On compounds of Ce, Yb and the actinides in our tests, it told rightly whether a magnet has a net moment or is an antiferromagnet in 29 of 41, and gave moments to 30 of 43 that have no magnetic order. Its competing phases and elements may have used any of our builds. Put on one zero, their energies agreed within 0.13 meV per atom in nine of ten, but about one magnetic run in fifty ended in another state."}, "notes": ["The moments are spins alone, and a site's is that within a sphere whose radius is about 0.4 of its atom's shortest bond.", "A label such as Se1 counts that element's sites, in the structure's order.", "The values with spin–orbit coupling rest on a further run, with no atom moved and the spins started along c. All the others leave it out. A small change in an actinide's spin doesn't show that the coupling matters little.", "A partly filled 5f shell has several states in r²SCAN, and a calculation can end in one that is up to 0.1 eV per atom above the lowest, with another gap and another ranking of the magnetic orders.", "The moments on uranium are the spins alone, without the orbital moment, which opposes the spin and is usually as large or larger. The real moments on uranium, and their order, may be quite different, or they may vanish.", "r²SCAN puts the filled 5f levels of uranium too high and the empty ones too low, so the real gap may be much wider than r²SCAN's.", "The ground state's band edges weren't searched for again with spin–orbit coupling, so its gap with that may be too wide. The ground state's two gaps alone don't show whether spin–orbit coupling has inverted the bands.", "With spin–orbit coupling a gap in r²SCAN+rVV10 is usually too narrow, unless the bands are inverted, so it needn't be nearer the real one than the gap without."], "caution": "Some of these results are doubtful; see the notes after them.", "structure": {"cell": {"a": 19.649, "b": 4.311, "c": 9.114, "beta": 102.77}, "sites": [["Rb", "2a", 0, 0, 0], ["Tl", "2c", 0, 0, 0.5], ["Tl", "4i", 0.3432, 0, 0.168], ["U", "4i", 0.3258, 0, 0.666], ["Se", "4i", 0.1765, 0, 0.5587], ["Se", "4i", 0.1833, 0, 0.1298], ["Se", "4i", 0.4642, 0, 0.7225]], "relaxed_in": "r²SCAN+rVV10", "starting_structure": "a calculated one from the Alexandria database"}, "values": {"magnetic_order": "antiferromagnetic", "kind_of_order_is_decided_in_this_method": true, "net_moment_μB_per_formula_unit": 0.0, "site_moments_μB": {"U": [1.97, -1.97], "Se1": [0.06, -0.06], "Se2": [0.04, -0.04], "Se3": [0.07, -0.07]}, "with_spin_orbit": {"sizes_of_spin_moments_μB": {"U": 1.82}}, "without_it_on_the_same_k_points": {"sizes_of_spin_moments_μB": {"U": 1.97}}, "list_of_orders": [{"order": "spins opposed in 3/8 of the U–U pairs at 4.32 Å, 3/4 at 7.66 Å and all at 8.07 Å", "energy_meV_per_magnetic_atom": -19.6}, {"order": "the ground state's order (spins opposed in none of the U–U pairs at 4.32 Å, none at 7.66 Å and all at 8.07 Å)", "energy_meV_per_magnetic_atom": -1.3}, {"order": "spins opposed in none of the U–U pairs at 4.32 Å, all at 7.66 Å and all at 8.07 Å", "energy_meV_per_magnetic_atom": -1.0}, {"order": "spins opposed in half of the U–U pairs at 4.32 Å, all at 7.66 Å and all at 8.07 Å", "energy_meV_per_magnetic_atom": -0.1}, {"order": "parallel spins", "energy_meV_per_magnetic_atom": 0}]}, "ground_state": {"method": "r²SCAN+rVV10", "program": "dft", "energy_above_hull_meV_per_atom": 40}, "notes_on_the_results": {"notes": ["By their coarse meshes of k-points, the list's energies can be several meV off.", "Spins are parallel out to 7.66 Å, and opposed in all of the U–U pairs at 8.07 Å and in all at 8.09 Å. The spins form (100) layers 2.9 to 6.7 Å apart, two up and two down.", "This is the lowest state found from 12 collinear starts. The list's distances and energies, per U, are from rougher runs with fewer k-points, on the structure relaxed from parallel spins. With the full k-points, and relaxed only where that promised a gain, this state lies 1.3 meV per U below parallel spins. Relaxing this order promised next to no gain, so its structure is the one to which the parallel start relaxed. The order that is lowest in the list ends 4.9 meV per U above this one. The list leaves out further states, from −0.1 up."]}}